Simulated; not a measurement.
{"formula": "CuV2Te4", "space_group": "Pm", "property": "plasma frequency and Fermi velocity", "method": {"name": "r²SCAN", "program": "The DFT code and BoltzTraP2 26.3.1", "known_error": "In our tests on 28 metals, its plasma frequencies missed the measured ones by 13% in the median and were mostly too high, most of all in the magnets Fe and FeSn, at 1.7 and 2.6 times the measured."}, "notes": ["BoltzTraP2 interpolated the bands from 330 irreducible k-points. The sums over the Fermi surface are at 300 K, without spin–orbit coupling. The plasma frequency is Drude's, unscreened. All electrons are taken to have one mean free path λ, which isn't calculated. Correlations that make electrons heavier are left out.", "These are the figures of the magnetic order that is given, and can change much with that order.", "The remaining notes are on the crystal's structure and ground state.", "r²SCAN can give a metal moments that are too large, or that the real one lacks, and can choose the wrong order."], "values": {"plasma_frequency_eV": 2.18, "rms_fermi_velocity_1e5_m_per_s": 3.24, "resistivity_times_mean_free_path_1e-16_ohm_m2": 38.1, "lowest_plasma_frequency_eV": 1.8, "highest_plasma_frequency_eV": 2.58, "resistivity_times_mean_free_path_along_best_axis_1e-16_ohm_m2": 24.5, "resistivity_times_mean_free_path_along_worst_axis_1e-16_ohm_m2": 63.6, "spin_polarisation_of_current_percent": -40}, "structure": {"cell": {"a": 6.681, "b": 3.946, "c": 6.986, "beta": 107.71}, "sites": [["Cu", "1a", 0, 0, 0], ["V", "1a", 0.1874, 0, 0.4144], ["V", "1b", 0.6033, 0.5, 0.4051], ["Te", "1a", 0.4046, 0, 0.1471], ["Te", "1a", 0.8798, 0, 0.6191], ["Te", "1b", 0.3907, 0.5, 0.6663], ["Te", "1b", 0.8986, 0.5, 0.1874]], "relaxed_in": "r²SCAN", "starting_structure": "a calculated one, made by putting other elements into a structure from the Materials Project or the Crystallography Open Database and relaxing it with the learned potential PET-OMat"}, "ground_state": {"method": "r²SCAN", "program": "dft", "energy_above_hull_meV_per_atom": 40, "magnetic_order": "ferromagnetic"}, "notes_on_the_results": {"notes": ["The plasma frequency is 2.58 eV along b, 2.09 at 8° from [10−1] and 1.80 at 11° from [101], with a root mean square of 2.18.", "The resistivity times λ is 24.5 × 10⁻¹⁶ Ω m² along b, 45.2 at 14° from c and 63.6 at 14° from the normal to the bc plane, with a harmonic mean of 38.1.", "The mean plasma frequency is 1.19 eV for the majority spin and 1.82 eV for the minority spin, which add in squares. In these sums the two spins have 0.30 and 0.13 states per eV and atom, with root-mean-square velocities of 2.12 and 4.95 × 10⁵ m/s. With one relaxation time, the current's spin polarisation is 40%, in favour of the minority spin."]}, "run_times": {"this_property": ["r²SCAN single point with band energies, 3 runs (7 atoms, 504 k-points, spin-polarised): from 38 s (bands at 330 k-points) to 43 s (bands at 113 k-points) on 16 vCPUs (AMD EPYC), summing to 2.0 min.", "BoltzTraP2, band interpolation and Boltzmann transport, 2 runs (7 atoms, 7 bands): 3 s (113 irreducible k-points) and 4 s (330 irreducible k-points) on 4 vCPUs (AMD EPYC).", "Together these used 33 vCPU-minutes."]}}